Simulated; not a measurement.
{"formula": "V6RhAu", "space_group": "Pm-3", "property": "magnetic ground state among collinear orders", "method": {"name": "r²SCAN", "program": "dft", "known_error": "On metals of V to Ni other than oxides and halides in our tests, it told rightly whether a magnet has a net moment or is an antiferromagnet in 82 of 96, made strong magnets' net moments 14% too large on average, and gave moments to 13 of 22 that have no magnetic order. Its competing phases and elements may have used any of our builds. Put on one zero, their energies agreed within 0.13 meV per atom in nine of ten, but about one magnetic run in fifty ended in another state."}, "notes": ["The moments are spins alone, and a site's is that within a sphere whose radius is about 0.4 of its atom's shortest bond.", "The values with spin–orbit coupling rest on a further run, with no atom moved and the spins started along c. All the others leave it out.", "Plain r²SCAN's moments in the antiferromagnetic metals that we tested were about right where the measured ones are large, but 1 to 2 μB too high where those are about 2 μB or less. Plain r²SCAN also gives moments, small or large, to many metals that have no magnetic order."], "caution": "Some of these results are doubtful; see the notes after them.", "values": {"magnetic_order": "antiferromagnetic", "kind_of_order_is_decided_in_this_method": true, "net_moment_μB_per_formula_unit": 0.0, "site_moments_μB": {"V": [0.77, -0.77, 0.73, -0.73, 0.0]}, "with_spin_orbit": {"sizes_of_spin_moments_μB": {"V": {"from": 0.0, "to": 0.74}}}, "without_it_on_the_same_k_points": {"sizes_of_spin_moments_μB": {"V": {"from": 0.0, "to": 0.76}}}, "list_of_orders": [{"order": "the ground state's order (spins opposed in all of the V–V pairs at 2.34 Å, all at 2.45 Å and half at 2.94 Å)", "energy_meV_per_magnetic_atom": -15.5}, {"order": "spins opposed in all of the V–V pairs at 2.34 Å and all at 2.45 Å (0.9 μB on only 1/3 of the V)", "energy_meV_per_magnetic_atom": -12.2}, {"order": "spins opposed in all of the V–V pairs at 2.34 Å and none at 2.45 Å (0.3 μB on only 1/3 of the V)", "energy_meV_per_magnetic_atom": 0.0}, {"order": "parallel spins (0.1 μB on V)", "energy_meV_per_magnetic_atom": 0}]}, "structure": {"cell": {"a": 4.805}, "sites": [["V", "6f", 0.2443, 0, 0.5], ["Rh", "1a", 0, 0, 0], ["Au", "1b", 0.5, 0.5, 0.5]], "relaxed_in": "r²SCAN", "starting_structure": "a calculated one, made by putting other elements into a structure from the Materials Project or the Crystallography Open Database and relaxing it with the learned potential PET-OMat"}, "ground_state": {"method": "r²SCAN", "program": "dft", "energy_above_hull_meV_per_atom": 24}, "notes_on_the_results": {"notes": ["By their coarse meshes of k-points, the list's energies can be several meV off.", "Spins are opposed in all of the V–V pairs at 2.35 Å and in all at 2.46 Å. The spins form alternating (110) layers, 1.7 Å apart.", "This is the lowest state found from 11 collinear starts. The list's distances and energies, per magnetic atom, are from rougher runs with fewer k-points, on the structure relaxed from parallel spins. With the two compared states relaxed and with the full k-points, this state lies 16.6 meV per magnetic atom below the state without moments. The list leaves out the state without moments, which lies at +0.7. The atoms that count as magnetic here are 2/3 of the V."]}}